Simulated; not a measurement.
{"reaction": "CrCp(CO)2(NO) → CrCp(CO)2 + NO", "what": "Loss of NO from dicarbonyl(cyclopentadienyl)(nitrosyl)chromium as a neutral molecule, in the gas", "ligands": {"Cp": "cyclopentadienyl", "CO": "carbonyl", "NO": "nitrosyl"}, "about": "Each species is calculated as one uncharged molecule in vacuum, in its lowest form found, whatever its form in a real solid, liquid or vapour. Molecules are chosen to fill series, and some have never been made.", "series": ["Loss of NO from MCp(CO)2(NO) as a neutral molecule, in the gas"], "method": {"program": "The DFT code, in Gaussian basis sets, with all electrons and scalar relativity (X2C).", "structures": "Shapes, conformers and spins were searched with the learned potential OrbMol-v2. The lowest few of each spin were then relaxed in PBE0-D3(BJ), which also gave the harmonic vibrations. That used x2c-TZVPPall on C and H, and the energies' basis on other atoms.", "energies": "Single points on those structures, each with a search for lower electronic states, in x2c-TZVPPall (quadruple zeta from K on) with added diffuse functions, and with no counterpoise correction. Open shells are unrestricted, and so is a singlet where that lowers it. Each species has the spin that is lowest in ωB97M-V, which is the main method. ωB97M(2) is a double hybrid. Its second-order term can fail badly for a partly filled d shell, above all in the first row.", "CCSD(T)": "On restricted Hartree–Fock orbitals, in x2c-TZVPPall, plus MP2's change on going to x2c-QZVPPall with added diffuse functions. Hf to Hg instead have cc-pwCVTZ-PP and cc-pwCVQZ-PP, with core potentials. The valence is correlated, with any shells just under it, and the rest is frozen. It isn't extrapolated to a complete basis.", "thermal_terms": "An ideal gas at 1 bar, of rigid rotors with PBE0-D3(BJ)'s unscaled harmonic vibrations. The entropy of modes under about 100 cm⁻¹ is damped by Grimme's formula. Only one conformer counts, so entropies and free energies of floppy molecules are rough. All the methods share these terms, and the spin–orbit shift.", "charges_and_bond_orders": "Intrinsic charges and spin populations come from the DFT code's own form of intrinsic atomic orbitals, and bond orders are Wiberg–Mayer indices in similar orbitals.", "spin_orbit_coupling": "Only degenerate radicals' first-order lowering is counted, from their PBE0 orbitals, or for a free atom from the DFT code's built-in PBE atom."}, "check_against_measurements": "This reaction counts as unchecked, as the check had too few cases like it. On 25 measured binding enthalpies of neutral ligands (mostly CO on transition metals, and amines and ethers on group 13), ωB97M-V is off by a mean of 13 kJ/mol (12%), and misses the marks that were set beforehand.", "check_of_the_search": "Of 139 random reactions that were searched again, with 2.5 times the effort and other random starts, 0 of 263 species and 2 of 32 saddles came out over 4 kJ/mol lower. The largest fall in a barrier was 41 kJ/mol (13%). The reaction enthalpies moved by a mean of 0.1 kJ/mol (0.04%). That leaves out 1 whose repeat hadn't ended.", "doubts": ["Some of these results are doubtful; see the notes after them."], "products_less_reactants": {"enthalpy_at_298_K_kJ_per_mol": {"ωB97M-V": 206.5, "PBE0-D3(BJ)": 240.7, "r²SCAN-D4": 319.5, "ωB97M(2)": 409.0, "CCSD(T)": 308.2}, "agreement": "The 5 values agree on its sign. They span 203 kJ/mol, or 98% of ωB97M-V's.", "its_parts_kJ_per_mol": {"ωB97M-V electronic energy": 216.6, "spin–orbit shift": -0.7, "PBE0-D3(BJ) zero-point energy": -14.5, "heating to 298 K": 5.2}, "PBE0-D3(BJ)_entropy_at_298_K_J_per_mol_K": 189, "ωB97M-V_Gibbs_energy_at_1_bar_kJ_per_mol": {"298 K": 150, "500 K": 111, "700 K": 73}, "D3(BJ)_dispersion's_part_of_PBE0's_value_kJ_per_mol": 8.3}, "the_broken_bond_in_PBE0-D3(BJ)": {"ligand": "NO", "distances_Å": {"Cr–N": 1.661}, "bond_order": 1.45, "relaxed_force_constant_N_per_m": 576, "ligand's_intrinsic_charge_e": -0.14, "ligand's_Bader_charge_e": -0.43, "electronic_energy_to_part_the_unrelaxed_fragments_kJ_per_mol": 308, "their_relaxation_afterwards_kJ_per_mol": {"the rest": -56, "the ligand": -2}}, "repeat_with_ωB97M-V's_structures": {"reaction": {"enthalpy_at_298_K_kJ_per_mol": {"ωB97M-V": 205.8, "PBE0-D3(BJ)": 238.4, "r²SCAN-D4": 318.0, "ωB97M(2)": 409.4}, "change_from_the_first_kJ_per_mol": {"ωB97M-V electronic energy": 0.8, "zero-point energy": -2.0}}}, "ceilings_on_the_rate": {"method": "A rough ceiling, as no path was searched: the equilibrium constant, times the rate at which the two products would rejoin if every collision of hard spheres 5 Å across did so, and at most kT/h. A barrier to rejoining, a change of spin or the need to line up makes the real rate lower, perhaps by powers of ten. It's the forward rate alone, in the high-pressure limit, so a small molecule at a reactor's pressure can be far slower, and a surface far faster. The rates aren't checked against measurements, and an error of 10 kJ/mol changes one 8-fold at 300 °C. The methods share their entropies, whose error can be tenfold too, and isn't in the spread.", "200 °C": {"log10_of_the_rate_per_s": {"ωB97M-V": -3.0, "PBE0-D3(BJ)": -6.7, "r²SCAN-D4": -15.5, "ωB97M(2)": -25.3, "CCSD(T)": -14.2}, "spread_across_methods_in_powers_of_ten": 22.4, "in_ωB97M-V": {"set_by": "the products' parting", "ΔH_kJ_per_mol": 206, "log10_of_the_prefactor_of_exp(−ΔH/RT)_per_s": 19.8}}, "300 °C": {"log10_of_the_rate_per_s": {"ωB97M-V": 1.0, "PBE0-D3(BJ)": -2.1, "r²SCAN-D4": -9.3, "ωB97M(2)": -17.5, "CCSD(T)": -8.3}, "spread_across_methods_in_powers_of_ten": 18.5, "in_ωB97M-V": {"set_by": "the products' parting", "ΔH_kJ_per_mol": 206, "log10_of_the_prefactor_of_exp(−ΔH/RT)_per_s": 19.7}}, "400 °C": {"log10_of_the_rate_per_s": {"ωB97M-V": 3.7, "PBE0-D3(BJ)": 1.1, "r²SCAN-D4": -5.0, "ωB97M(2)": -12.0, "CCSD(T)": -4.1}, "spread_across_methods_in_powers_of_ten": 15.7, "in_ωB97M-V": {"set_by": "the products' parting", "ΔH_kJ_per_mol": 205, "log10_of_the_prefactor_of_exp(−ΔH/RT)_per_s": 19.7}}}, "species": [{"species": "CrCp(CO)2(NO)", "name": "dicarbonyl(cyclopentadienyl)(nitrosyl)chromium", "formula": "C7H5CrNO3", "spin": "singlet", "spins_tried": ["singlet", "triplet", "quintet"], "starts_relaxed": {"by the learned potential": 38, "by DFT, until clearly higher": 5}, "in_PBE0-D3(BJ)": {"bonds_to_the_centre": [{"ligand": "Cp", "count": 1, "binds": "by 5 of its 5 possible donor atoms", "distances_Å": {"Cr–C": [2.174, 2.179, 2.199, 2.205, 2.214]}, "sum_of_those_bonds'_orders": 1.16, "ligand's_intrinsic_charge_e": -0.29}, {"ligand": "CO", "count": 2, "distances_Å": {"Cr–C": 1.84}, "bond_order": 0.95, "relaxed_force_constant_N_per_m": 287, "ligand's_intrinsic_charge_e": -0.09}, {"ligand": "NO", "count": 1, "distances_Å": {"Cr–N": 1.661}, "bond_order": 1.45, "relaxed_force_constant_N_per_m": 576, "ligand's_intrinsic_charge_e": -0.14}], "angles_degrees": {"C–Cr–C": [91], "C–Cr–Cp": [120, 121], "C–Cr–N": [94], "Cp–Cr–N": [128]}, "centre's_charge_e": {"intrinsic": 0.61, "Bader": 1.24}, "dipole_moment_D": 3.3, "highest_filled_level_eV": -6.48, "orbital_gap_eV": 4.97, "zero_point_energy_kJ_per_mol": 293.4, "entropy_at_298_K_J_per_mol_K": 439, "strongest_harmonic_infrared_bands_[cm⁻¹,km/mol]": [[698, 51], [707, 69], [1863, 1314], [2064, 1038], [2119, 787]], "atoms_Å": "Cr 0.000 0.000 0.000; C 1.340 1.209 1.213; C 0.559 0.399 2.068; C -0.801 0.781 1.900; C -0.846 1.816 0.943; C 0.473 2.086 0.512; H 2.412 1.156 1.098; H 0.928 -0.360 2.738; H -1.649 0.352 2.411; H -1.739 2.308 0.587; H 0.764 2.821 -0.220; C -0.529 -1.715 0.406; O -0.834 -2.782 0.679; C -1.309 0.143 -1.290; O -2.105 0.257 -2.102; N 1.160 -0.489 -1.085; O 2.001 -0.799 -1.818"}}, {"species": "CrCp(CO)2", "name": "dicarbonyl(cyclopentadienyl)chromium", "formula": "C7H5CrO2", "spin": "quartet", "⟨S²⟩_in_ωB97M-V": 3.844, "spins_tried": ["doublet", "quartet", "sextet"], "electronic_energies_of_other_low_spins_over_this_one_kJ_per_mol": {"doublet": {"ωB97M-V": 49.6, "PBE0-D3(BJ)": 58.3, "r²SCAN-D4": 34.7, "ωB97M(2)": 0.2}}, "starts_relaxed": {"by the learned potential": 58, "by DFT, until clearly higher": 3}, "in_PBE0-D3(BJ)": {"bonds_to_the_centre": [{"ligand": "Cp", "count": 1, "binds": "by 5 of its 5 possible donor atoms", "distances_Å": {"Cr–C": [2.231, 2.251, 2.252, 2.256, 2.257]}, "sum_of_those_bonds'_orders": 0.97, "ligand's_intrinsic_charge_e": -0.47}, {"ligand": "CO", "count": 2, "distances_Å": {"Cr–C": 1.897}, "bond_order": 0.92, "relaxed_force_constant_N_per_m": 241, "ligand's_intrinsic_charge_e": -0.17}], "angles_degrees": {"C–Cr–C": [90], "C–Cr–Cp": [135]}, "centre's_charge_e": {"intrinsic": 0.82, "Bader": 1.14}, "centre's_intrinsic_spin_population": 2.94, "dipole_moment_D": 2.23, "highest_filled_level_eV": -5.39, "orbital_gap_eV": 3.07, "zero_point_energy_kJ_per_mol": 266.8, "entropy_at_298_K_J_per_mol_K": 418, "strongest_harmonic_infrared_bands_[cm⁻¹,km/mol]": [[519, 57], [731, 35], [888, 57], [2029, 1197], [2105, 850]], "atoms_Å": "Cr 0.000 0.000 0.000; C 2.134 -0.205 -0.685; C 1.837 1.171 -0.588; C 1.540 1.460 0.769; C 1.655 0.263 1.506; C 2.002 -0.776 0.605; H 2.392 -0.736 -1.589; H 1.834 1.882 -1.399; H 1.273 2.428 1.163; H 1.483 0.149 2.565; H 2.176 -1.809 0.864; C -1.508 1.012 -0.549; O -2.426 1.611 -0.877; C -1.083 -1.553 0.097; O -1.744 -2.485 0.152"}}, {"species": "NO", "name": "nitric oxide", "formula": "NO", "smiles": "[N]=O", "spin": "doublet", "⟨S²⟩_in_ωB97M-V": 0.753}], "notes_on_the_results": {"doubts": ["ωB97M-V's reaction energy is 102 kJ/mol below CCSD(T)'s 318 (both electronic), so the main value is unsure.", "The reaction energy by ωB97M(2) lies 89 kJ/mol outside the range of ωB97M-V, PBE0-D3(BJ) and r²SCAN-D4. Either side may be wrong, as where one determinant describes a species badly.", "CCSD(T) is unsure for CrCp(CO)2(NO), whose T1 diagnostic is 0.055."]}, "run_times": ["search over shapes, conformers and spins, with the learned potential OrbMol-v2, 3 runs (2 to 17 atoms): 11 to 220 s each on 4 vCPUs (AMD EPYC).", "PBE0-D3(BJ) relaxations and vibrations, in the DFT code, 2 runs (15 to 17 atoms): 1,350 to 1,397 s each on 8 vCPUs (AMD EPYC).", "single points in four functionals, with PBE0's charges and bond orders, in the DFT code, 5 runs (15 to 17 atoms): 292 to 511 s each on 8 vCPUs (AMD EPYC, Intel Xeon).", "PBE0-D3(BJ) relaxations and vibrations, in the DFT code (2 atoms): 6 s on 4 vCPUs (AMD EPYC).", "single points in four functionals, with PBE0's charges and bond orders, in the DFT code, 2 runs (2 atoms): 8 s each on 4 vCPUs (AMD EPYC).", "CCSD(T) in a triple-zeta basis, and MP2 in a quadruple-zeta one, in the DFT code, 2 runs (15 to 17 atoms): 934 to 2,416 s each on 32 vCPUs (AMD EPYC).", "CCSD(T) in a triple-zeta basis, and MP2 in a quadruple-zeta one, in the DFT code, in which at least one calculation stopped for want of memory (15 atoms): 1,357 s on 16 vCPUs (AMD EPYC).", "CCSD(T) in a triple-zeta basis, and MP2 in a quadruple-zeta one, in the DFT code (2 atoms): 4 s on 4 vCPUs (AMD EPYC).", "PBE0-D3(BJ) single points of the two unrelaxed fragments, in the DFT code (15 atoms): 21 s on 8 vCPUs (AMD EPYC).", "ωB97M-V relaxation and vibrations, in the DFT code, 2 runs (15 to 17 atoms): 823 to 1,019 s each on 16 vCPUs (Intel Xeon).", "ωB97M-V relaxation and vibrations, in the DFT code (2 atoms): 12 s on 4 vCPUs (AMD EPYC)."]}